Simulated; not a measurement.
{"property": "adsorption energy", "adsorbate": "Ru(EtCp)2", "adsorbate_name": "bis(ethylcyclopentadienyl)ruthenium", "adsorbate_formula": "C14H18Ru", "surface": "bare bixbyite In₂O₃(111)", "series": ["Adsorption of compounds of Ru on bare bixbyite In₂O₃(111), changing the ligands", "Adsorption of Ru(EtCp)2 on bare oxides, changing the oxide", "Adsorption of Ru(EtCp)2 on bixbyite In₂O₃(111), changing how the surface is ended"], "definition": "The energy of the slab with one adsorbate, less those of the relaxed clean slab and the free adsorbate, so that a negative one means binding. It has no zero-point, thermal or spin–orbit term.", "method": "Plane-wave PAW DFT, with a dipole correction and Gaussian smearing of 0.01 eV, extrapolated to none. r²SCAN+rVV10 relaxed the slabs at a cutoff of 570 eV with the Γ point. rev-vdW-DF2, RPBE-D3, HSE06-D3 and ωB97M-V are self-consistent single points on those structures, at 510 eV (570 for ωB97M-V). D3 is the dftd3 library's, with zero damping for RPBE and Becke–Johnson damping for HSE06. The free adsorbate is in a box, at Γ, relaxed from a conformer that the learned potential OrbMol chose. The DFT code's cutoffs are the middle of a smooth edge, and its single points have its search for lower electronic states. The slab's runs have no spin, and that with the adsorbate was tested for a magnetic state.", "slab": "The slab was cut from the bulk crystal, with 3 trilayers, of which the lowest is held. Its back is bare and relaxed. Its cell has 72 O and 48 In, and one adsorbate on one side, which is 0.56 per nm².", "search": "The learned potential PET-MAD with D3 and another learned potential proposed poses from 240 starts and 48 further moves. DFT took a few steps in 14 trials, and went on to relax 4. The search was for the whole molecule, and didn't look for its reactions, whose products may lie much lower. A further search with PET-MAD, from 80 more starts, let the molecule's ligands slip on its metal, and DFT's trials include its best whole poses. Starts were put in contact, so a barrier may lie between the gas and a structure here.", "known_errors": "Against 25 measured energies of small molecules on bare MgO, TiO₂ and ZnO, r²SCAN+rVV10 passed our check. It missed them by 0.12 eV on average (20% of their mean), always binding too strongly, and changes between like cases by 0.08 eV (23%). The other methods' errors in the energies were 9% in rev-vdW-DF2, 17% in RPBE-D3, 24% in HSE06-D3 and 19% in ωB97M-V. None of those adsorbates had Ru, so this case counts as unchecked. In 76 adsorptions of molecules on silicon and, less often, its oxide and nitride, mostly weak ones, the mean differences from our values corrected to CCSD(T) were 8% (0.05 eV) for r²SCAN+rVV10, 10% for rev-vdW-DF2, 12% for ωB97M-V, 15% for RPBE-D3 and 17% for HSE06-D3. In 70 random cases, two searches that were at least as thorough as this one differed by over 0.05 eV in five (by up to 1.2 eV, or about 50%), and in a sixth only one of them found a minimum with the molecule whole. So a lower structure is missed in a few per cent or more. In 25 cases, 1.3 to 2 times the area moved the energy by 0.02 eV on average (1%), and 0.19 at most. In 27 cases on nine crystalline faces, a slab half as thick again moved it by 0.01 eV on average (1%) and 0.08 at most, but on rutile TiO₂(110) the thickness moved it by up to 0.3 eV (12%).", "notes": ["Relaxed again without the slab, the molecule ended 0.01 eV below its first form in r²SCAN+rVV10, and the energies count from that lower one, which needn't be the lower in the other functionals."], "adsorption_energy_eV": {"r²SCAN+rVV10": -1.39, "rev-vdW-DF2": -1.08, "RPBE-D3": -1.07, "HSE06-D3": -1.45, "ωB97M-V": -1.41}, "agreement": "The 5 functionals agree on the sign. They span 0.38 eV, or 27% of r²SCAN+rVV10's value.", "log10_of_the_desorption_rate_per_s": {"about": "Only an estimate, which takes the binding energy for the barrier. Its prefactor of 1e16 per second is assumed, and could be off by two or three powers of ten. Each 0.1 eV of error in the energy is about another, and r²SCAN+rVV10 mostly binds too strongly, so the true rate is probably higher, and may lie outside the range. A reaction may come first.", "150 °C": {"r²SCAN+rVV10": -1, "range_over_the_functionals": [-1, 3]}, "300 °C": {"r²SCAN+rVV10": 4, "range_over_the_functionals": [3, 7]}}, "in_r²SCAN+rVV10": {"geometry": {"about": "A bond here is a distance within 0.4 Å of the sum of two covalent radii, or 0.3 Å with H.", "binding": "No atom of it is within bonding distance of the surface, and it has no ordinary hydrogen bond.", "pair_that_comes_nearest_to_a_bond_ang": {"adsorbate H to surface In": 2.43}, "height_of_its_lowest_C_over_the_outermost_O_ang": 1.46, "its_most_changed_bonds_free_and_adsorbed_ang": {"C–C": [[1.428, 1.441], [1.428, 1.438], [1.428, 1.435], [1.433, 1.44]], "Ru–C": [[2.185, 2.173], [2.178, 2.167], [2.179, 2.172], [2.175, 2.169]]}, "largest_move_in_the_slab_but_for_H_ang": {"O": 0.11}, "shortest_distance_to_its_periodic_images_ang": 7.61}, "parts_of_the_energy_eV": {"straining_the_slab": 0.08, "straining_the_adsorbate": 0.03, "joining_the_two_in_those_shapes": -1.5}, "rVV10's_term_within_the_whole_eV": -0.67, "bader_charges_e": {"net_on_the_adsorbate's_atoms": 0.07}, "dipole_of_the_free_adsorbate_debye": 0.45, "shift_of_the_vacuum_level_on_adsorption_eV": -0.76, "other_relaxed_structures": [{"binding": "Its H is near enough to the surface's In for a long or partial bond.", "closest_bonds": ["adsorbate H (which had bonds to 1 C) to surface In (which had bonds to 5 O), 2.41 Å"], "energy_from_the_same_zero_eV": -1.38}], "structure": {"about": "In Å, from the slab's nearest atom, with z along the outward normal.", "cell_ang": [[14.324, 0.0, 0.0], [-7.162, 12.405, 0.0], [0.0, 0.0, 32.0]], "adsorbate": ["Ru 2.42 -3.01 3.37", "C 1.12 -3.20 5.10", "C 2.22 -4.11 5.24", "C 2.14 -5.60 5.38", "C 0.96 -6.24 4.66", "C 3.42 -3.33 5.27", "C 3.06 -1.95 5.16", "C 1.64 -1.87 5.05", "H 0.08 -3.46 5.03", "H 3.08 -6.03 5.01", "H 2.10 -5.84 6.45", "H 0.01 -5.89 5.07", "H 0.98 -7.32 4.77", "H 0.97 -6.00 3.60", "H 4.42 -3.72 5.38", "H 3.75 -1.11 5.15", "H 1.06 -0.96 4.94", "C 3.21 -2.13 1.53", "C 3.72 -3.46 1.68", "C 5.16 -3.86 1.75", "C 6.10 -2.76 2.21", "C 2.59 -4.36 1.68", "C 1.39 -3.57 1.55", "C 1.77 -2.19 1.46", "H 3.78 -1.21 1.54", "H 5.26 -4.75 2.39", "H 5.49 -4.18 0.75", "H 5.82 -2.40 3.20", "H 6.05 -1.90 1.53", "H 7.13 -3.11 2.23", "H 2.65 -5.43 1.77", "H 0.38 -3.95 1.55", "H 1.11 -1.33 1.39"], "nearest_atoms_of_the_slab": ["O 0.00 0.00 0.00", "In 5.14 -5.33 -1.37", "O 3.58 0.27 -0.52", "O 3.53 -6.38 -0.52", "O 7.02 -4.40 -1.40", "In -0.23 -1.88 -0.97", "In 3.68 -1.70 -1.29", "O 5.82 -1.10 -1.32", "In 1.87 -5.24 -1.09", "O 3.56 -3.79 -1.48", "O -1.93 -3.04 -0.34", "O 0.12 -6.37 -0.45", "O 0.33 -3.86 -1.63", "In 7.55 -2.26 -1.33", "In -1.50 -5.03 -0.88", "O 1.63 -1.25 -1.86", "In 1.63 0.90 -1.12", "O 9.28 -3.12 -0.49", "In 5.36 1.14 -1.11"]}}, "orbital_levels_from_the_vacuum_eV": {"about": "A thin slab's edges differ from a thick crystal's, and may be those of either face. An empty level within 1.2 eV of the vacuum is left out.", "r²SCAN+rVV10": {"clean_slab_over_the_whole_zone": {"highest_filled": -6.5, "lowest_empty": -5.09}, "free_adsorbate": {"highest_filled": -4.73}, "with_the_adsorbate_on_the_mesh": {"highest_filled": -5.23, "lowest_empty": -4.31, "shares_of_those_on_the_adsorbate": [0.98, 0.02]}}, "HSE06": {"clean_slab_over_the_whole_zone": {"highest_filled": -7.18, "lowest_empty": -4.79}, "free_adsorbate": {"highest_filled": -5.5}, "with_the_adsorbate_on_the_mesh": {"highest_filled": -6.0, "lowest_empty": -4.07, "shares_of_those_on_the_adsorbate": [0.98, 0.02]}}}, "runs_below": "They are those on the slab with its adsorbate, and any that ran out of memory. The references' had like inputs, and are left out with their warnings. The first steps were stopped after six on purpose, which the DFT code can call a failure.", "run_times": ["run in the DFT code that needed more memory, 4 runs: 72 to 395 s each on 8 vCPUs (AMD EPYC).", "relaxations with a learned potential, and not DFT (153 atoms): 49 s on one shared H100.", "search for poses with the learned potential PET-MAD-S 1.6.0 and D3, 2 runs (153 atoms): 1,997 to 2,162 s each on 16 vCPUs (AMD EPYC).", "r²SCAN+rVV10 first steps from several poses in the DFT code, 4 runs (153 atoms): 416 to 1,568 s each on 8 vCPUs (AMD EPYC, Intel Xeon).", "r²SCAN+rVV10 relaxation, 4 runs (153 atoms): 334 to 465 s each on 8 vCPUs (AMD EPYC).", "r²SCAN+rVV10 single point, 2 runs (153 atoms): 189 to 301 s each on 16 vCPUs (AMD EPYC).", "rev-vdW-DF2 and RPBE single points (153 atoms): 174 s on 8 vCPUs (Intel Xeon).", "HSE06 single point (153 atoms): 798 s on 8 vCPUs (AMD EPYC).", "ωB97M-V single point (153 atoms): 1,088 s on 16 vCPUs (AMD EPYC)."]}